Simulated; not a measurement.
{"formula": "MgCoRh2N", "space_group": "P4/mmm", "property": "optical response and colour of a metal", "method": {"name": "r²SCAN", "program": "dft", "known_error": "In our tests on 21 metals, its reflectance near 633 nm missed the measured one by 4 percentage points in the median, but by 19 to 28 in copper, TiN and AuAl₂, and in an earlier test by 38 in VN."}, "notes": ["The spectrum is that of independent particles, without local fields or spin–orbit coupling. The free electrons' damping isn't calculated, but taken as 0.1 eV. The transitions between bands are smeared by 0.1 eV, and their lifetimes, which would smooth peaks and dips, are left out.", "A reflectance is a flat surface's at normal incidence, and the colour is that of its mirror reflection in daylight. They and ε are means over polarisations. The film is free-standing and has that mean ε, and the sunlight is AM1.5G. The sphere is far smaller than the wavelength, and a value for a range is a mean over photon energy.", "These are the figures of the magnetic order that is given, and can change much with that order. The plasma energy and colour can be far off if the moments are false. Its magnetic order, with its orbitals, has less symmetry than the structure, and so adds to any difference between polarisations. Domains, or warmth, would average that part out.", "The lowest plasmon is taken as the first energy at which ε₁ rises through zero with an ε₂ under 2, or under 5 if that zero is sharp. The strongest peak of energy loss can lie far higher. Over 8 eV ε₁ often grazes zero, so the plasmon can be many eV wide, and another zero could have counted. Its energy hasn't been tested against measurement.", "The remaining notes are on the crystal's structure and ground state.", "r²SCAN can give a metal moments that are too large, or that the real one lacks, and can choose the wrong order."], "caution": "The crystal's structure or ground state is in some doubt; see the notes after the results.", "structure": {"cell": {"a": 4.089, "c": 3.721}, "sites": [["Mg", "1a", 0, 0, 0], ["Co", "1c", 0.5, 0.5, 0], ["Rh", "2e", 0, 0.5, 0.5], ["N", "1d", 0.5, 0.5, 0.5]], "relaxed_in": "r²SCAN", "starting_structure": "a calculated one from the Alexandria database"}, "values": {"unscreened_plasma_energy_of_free_electrons_eV": 3.08, "polarisation_of_plasmon_and_onset": "across c", "lowest_plasmon_eV": 13.51, "interband_onset_eV": null, "reflectance_percent": {"450 nm": 49, "550 nm": 55, "633 nm": 63, "650 nm": 63}, "permittivity_at_633_nm": {"ε1": -8.5, "ε2": 18}, "interband_ε2": {"0.5 eV": 56, "0.75 eV": 46, "1 eV": 39, "1.25 eV": 37, "1.5 eV": 33, "2 eV": 17, "3 eV": 8.5, "5 eV": 6.5}, "plasmonic_quality_−ε1/ε2_at_633_nm": 0.47, "colour_CIELAB": {"L*": 80, "a*": 3, "b*": 7, "C*": 7}, "sunlight_absorbed_by_an_opaque_piece_percent": 40, "daylight_through_a_10_nm_film_percent": 30, "width_of_hyperbolic_range_eV": null, "absorption_of_a_small_sphere_in_water_um2_per_um3": {"400 to 700 nm": 22, "700 to 1350 nm": 4.2}, "mean_interband_ε2_from_800_to_2500_nm": 41}, "ground_state": {"method": "r²SCAN", "program": "dft", "energy_above_hull_meV_per_atom": 144, "magnetic_order": "antiferromagnetic", "kind_of_order_is_decided_in_this_method": false}, "notes_on_the_results": {"notes": ["The free electrons' plasma energy is 3.08 eV (3.4 across c and 2.4 along c). The plasmon is given for light polarised across c, where the crystal conducts best. That polarisation's ε₁ first rises through zero at 0.85 eV, but with an ε₂ of 35 that is too damped to count as a plasmon. The lowest zero that is sharp, or has little loss, is the plasmon at 13.51 eV.", "For light polarised across c, the ε₂ of the transitions between bands is already over 1 at 0.3 eV, the lowest energy that is looked at, so no onset is given. A clear window, in which it stays under 1 just above the plasmon, is looked for only where the plasmon lies under 5 eV.", "At 633 nm, depending on the polarisation, the reflectance runs from 58 to 66%, a contrast of 8 points.", "The absorption of a small sphere of it in water has no strong, clear peak between 0.5 and 5 eV, but rises to 58 μm² per μm³ by 5 eV. The sphere's plasmon needs ε₁ near −3.5 and a small ε₂.", "From 5.44 eV to 6.28 eV, ε₁ is negative for one polarisation and positive for another, and that is the widest of several such stretches. But to count as hyperbolic it has to be larger in size than ε₂ in both, and no such range is 0.05 eV wide. Within that stretch it comes nearest at 5.80 eV, where ε is 0.90 + 6.2i across c and −1.1 + 6.2i along c.", "The order of its spins splits polarisations that the structure makes alike, so its contrast between polarisations and any hyperbolic range may owe something to that order, and aren't given as values.", "The remaining notes are on the crystal's structure and ground state.", "The magnetic order is undecided, since the lowest states are too close to rank with confidence.", "In its magnetic order, a distortion strains the crystal by up to 0.3%, which is averaged out in the structure that is given."]}, "run_times": {"this_property": ["r²SCAN single point with independent-particle optics (10 atoms, 800 k-points, 71 empty bands, k·p interpolation between the k-points, spin-polarised): 89 min on 16 vCPUs (Intel Xeon)."]}}